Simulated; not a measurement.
{"formula": "AgPtTe4", "space_group": "C2/m", "property": "electric field gradients and quadrupole couplings", "method": {"name": "r²SCAN+rVV10", "program": "dft", "known_error": "These runs use's own PAW data, which differ from the ground state's."}, "notes": ["The gradients are for atoms at rest. Vzz is the tensor's principal value of largest size. A site's number counts its element's sites in the structure's order.", "Spin–orbit coupling is left out, which can move the gradients at and beside Pt and Te. In our tests it moved some heavy elements' by next to nothing, and Bi's in Bi₂Se₃ by over half.", "We haven't compared a gradient at Pt with measurement, so the known error doesn't cover it."], "caution": "Some of these results are doubtful; see the notes after them.", "structure": {"cell": {"a": 12.618, "b": 4.063, "c": 7.256, "beta": 124.18}, "sites": [["Ag", "2a", 0, 0, 0], ["Pt", "2d", 0, 0.5, 0.5], ["Te", "4i", 0.1302, 0, 0.7875], ["Te", "4i", 0.3555, 0, 0.6672]], "relaxed_in": "r²SCAN+rVV10", "starting_structure": "a calculated one from the Alexandria database"}, "values": {"sites": {"Ag": {"Vzz_1e21_V_per_m2": -4.28, "asymmetry": 0.07}, "Pt": {"Vzz_1e21_V_per_m2": 4.77, "asymmetry": 0.08, "Vzz_axis": "at 67° to its shortest bond (to Te)"}, "Te1": {"Vzz_1e21_V_per_m2": -16.1, "asymmetry": 0.05}, "Te2": {"Vzz_1e21_V_per_m2": 17.3, "asymmetry": 0.16}}}, "ground_state": {"method": "r²SCAN+rVV10", "program": "dft", "energy_above_hull_meV_per_atom": 30, "magnetic_order": "none"}, "notes_on_the_results": {"notes": ["By Löwdin's projections in the DFT code, Pt's d orbitals hold 8.92 electrons, and dxy + dx²−y² − (dxz + dyz)/2 − dz² is −0.03, with z along the axis of Vzz. These counts move charge from anions to cations, so they compare only between sites with like neighbours, and to about 0.03 electron. A positive imbalance makes Vzz more positive, but uneven p orbitals, which aren't counted, often outweigh it.", "The gradient at Pt is what is left of large parts that cancel.", "At Ag, Te1 and Te2, a coarser mesh of k-points may change the gradient by up to a quarter, or by 0.04 × 10²¹ V/m² where it is small."]}, "run_times": {"this_property": ["r²SCAN+rVV10 single point with electric field gradients (6 atoms, 2,560 k-points): 59 s on 16 vCPUs (Intel Xeon).", "r²SCAN+rVV10 single point with electric field gradients on a coarser k-mesh as a check (6 atoms, 1,296 k-points): 74 s on 4 vCPUs (Intel Xeon).", "r²SCAN+rVV10 single point (6 atoms, 576 k-points): 10 s on 16 vCPUs (AMD EPYC).", "Together these used 23 vCPU-minutes."]}}